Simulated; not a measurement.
{"formula": "HgCdSe2", "space_group": "Cm", "property": "lattice thermal conductivity", "of": {"temperature_K": 300}, "method": {"name": "the phonons' Boltzmann equation with three-phonon, four-phonon and isotope scattering, and wave-like tunnelling between branches, on forces from r²SCAN+rVV10", "program": "The DFT code, phono3py 4.13 and FourPhonon 1.3, with our own scripts for the force constants", "known_error": "In our tests near 300 K, some in PBEsol, crystals that were too anharmonic for this method or had imaginary modes came out at 0.3 to 4 times the measured value."}, "notes": ["Hg and Cd are ordered here on sites with like surroundings, over which a real sample may mix them at random. The conductivity is the ordered model's. Scattering by disorder is left out, so the disordered alloy's may be several times lower, above all where it mixes unlike masses.", "An element's sites are numbered in the order in which the structure lists them.", "Wavevectors q are in the reciprocal axes of the conventional cell.", "The values leave out spin–orbit coupling.", "The remaining notes are on the crystal's structure and ground state.", "With spin–orbit coupling a gap in r²SCAN+rVV10 is usually too narrow, so it needn't be nearer the real one than the gap without."], "caution": "Some of these results are doubtful; see the notes after them.", "structure": {"cell": {"a": 14.368, "b": 4.334, "c": 7.486, "beta": 100.07}, "sites": [["Hg", "2a", 0, 0, 0], ["Hg", "2a", 0.2498, 0, 0.747], ["Cd", "2a", 0.5001, 0, 0.4979], ["Cd", "2a", 0.7504, 0, 0.2469], ["Se", "2a", 0.1885, 0, 0.0624], ["Se", "2a", 0.4379, 0, 0.8098], ["Se", "2a", 0.6865, 0, 0.5573], ["Se", "2a", 0.9371, 0, 0.3139]], "relaxed_in": "r²SCAN+rVV10", "starting_structure": "a calculated one from the Alexandria database"}, "values": {"conductivity_W_per_m_K": null}, "ground_state": {"method": "r²SCAN+rVV10", "program": "dft", "energy_above_hull_meV_per_atom": 17, "magnetic_order": "none"}, "notes_on_the_results": {"notes": ["The conductivity isn't settled, since at 300 K the calculated widths of its phonons are on average 8.0% of their frequencies, and we trust this perturbation theory only up to 8%. Without four-phonon scattering, whose calculated rates are unsure once they are so high, the mean width would be 3.4%. The fitted force constants give no imaginary phonon.", "The solution itself came to 0.51 W/(m K), as a mean over directions. That and the figures below may be far off, and count as no values. In our tests, crystals that were too anharmonic mostly came out at 0.4 to 0.9 times their measured conductivities, but CuI at 4 times. The force constants were fitted to the forces in 178 randomly displaced supercells, without the long-range forces of Born charges, for which the crystal's gap in r²SCAN+rVV10 is too narrow.", "By direction, the solution came to 0.45 W/(m K) along a, 0.60 along b and 0.48 along c, and its principal values are 0.44, 0.48 and 0.60. The lowest lies 19° from the normal to b and c.", "The heat capacity is 1.40 MJ/(m³ K). In displacements as large as classical thermal motion's, the cubic forces are 27% of the harmonic ones. The strongest bonds set that figure, which says little of a loosely held atom. Over all the modes, most of which carry little heat, the phonons' widths are on average 8.0% of their frequencies, and would be 3.4% without four-phonon scattering. Four-phonon collisions make 41% of the scattering of those that carry the heat.", "Half of the heat is carried by phonons below 34 cm⁻¹, and nine tenths below 90, in a spectrum that reaches 194 and whose widest gap runs from 121 to 139. Half is carried by free paths of over 4.2 nm, in modes that hold 1.9% of the heat capacity. Half is carried by phonons that are faster than 1.4 km/s, and half by those that live longer than 2.7 ps. These medians follow whichever modes still carry the heat, so more scattering can raise them.", "By frequency, in steps of 20 cm⁻¹ from zero, the shares of the heat are 38, 17, 14, 14, 11 and 3%, with 3% above 120. By branch, counted from the lowest at each wavevector, the first 6 carry 21, 16, 2, 3, 3 and 4%, and the other 18 together 50%.", "These are the 8 modes with the largest shares of the heat on this mesh of 1,350 wavevectors, each with its number of equivalent wavevectors, its frequency, speed and lifetime, and their joint share: branch 1 at q = (1/5, 1/15, 0), ×4, 7 cm⁻¹, 1.9 km/s, 42 ps, 3.2%; branch 1 at q = (0, 0, 1/9), ×2, 7 cm⁻¹, 1.7 km/s, 84 ps, 3.0%; branch 1 at q = (1/5, 0, 0), ×2, 6 cm⁻¹, 1.6 km/s, 95 ps, 2.7%; branch 2 at q = (0, 1/15, 0), ×2, 8 cm⁻¹, 1.6 km/s, 65 ps, 2.2%; branch 2 at q = (1/5, 0, 0), ×2, 6 cm⁻¹, 1.4 km/s, 92 ps, 2.0%; branch 2 at q = (0, 0, 1/9), ×2, 8 cm⁻¹, 1.5 km/s, 58 ps, 1.7%; branch 2 at q = (1/5, 0, −1/9), ×2, 9 cm⁻¹, 1.7 km/s, 44 ps, 1.6%; branch 2 at q = (0, 1/15, 1/9), ×4, 11 cm⁻¹, 1.8 km/s, 20 ps, 1.4%. The modes nearest Γ also stand for the longer waves that the mesh misses, so their shares, and those of the lowest frequencies, depend on the mesh. The four-phonon rates are sampled at random, so the lifetime and share of a mode that is scattered mostly that way can be far off.", "It would be 110% higher without four-phonon scattering, the same with one isotope of each element, and 1% lower by relaxation times, which treat every collision as resisting the flow. The rise without four-phonon scattering is more than those collisions' share suggests, partly since it rests on modes with little other scattering, which are sampled coarsely. Tunnelling between modes gives 22% of it, or 0.11 W/(m K), which is left out of the shares of the heat above. Our own correction for the longest sound waves, which phono3py's mesh samples poorly, gives 8% of the conductivity. In grains of 100 nm, whose walls scatter every phonon, it is 0.44 W/(m K), or 86% as much. That includes 0.11 W/(m K) of tunnelling, which was calculated again with the walls' scattering added to the modes' widths. Of the heat in those grains, tunnelling aside, half is carried below 42 cm⁻¹ and nine tenths below 94, and the lowest three branches carry 30%. With tunnelling, the conductivity within such a grain is 0.38 W/(m K) along a, 0.55 along b and 0.40 along c. Tunnelling isn't calculated again for the mean values without four-phonon scattering and with one isotope of each element, but is held at 0.11 W/(m K).", "By the fitted force constants, the lowest optical mode at Γ is 17 cm⁻¹, moving the atoms mostly along b, with 82% of its kinetic energy on Hg (45% on Hg1 and 37% on Hg2) and 17% on Se; and the lowest mode of the waves that double the cell, at q = (1/2, 1/2, 1/2), is 14 cm⁻¹, with 82% of its kinetic energy on Hg (45% on Hg2 and 37% on Hg1) and 15% on Se. Under 40 cm⁻¹ the fit can be off by tens of cm⁻¹, and can hide a weak instability. A mode can be low because its atoms are heavy, so these shares needn't show which atom is held most loosely.", "At 300 K its phonons are strongly damped. Heat then also shifts their frequencies, which is left out, and can change the value by a third or more.", "Its harmonic spectrum, by frozen waves, leaves it unsettled whether any mode is imaginary.", "The remaining notes are on the crystal's structure and ground state.", "In r²SCAN+rVV10, a gap as narrow as this crystal's is often half the real one, or less."]}, "run_times": {"this_property": ["Drawing of randomly displaced supercells: 2 s on 4 vCPUs (Intel Xeon).", "r²SCAN+rVV10 single point, 182 runs: from 14 s (24 atoms, 36 k-points) to 66 s (40 atoms, 36 k-points) on 16 vCPUs (AMD EPYC), summing to 93 min.", "phono3py and FourPhonon, phonon Boltzmann transport with three-phonon scattering and randomly sampled four-phonon processes, after a fit of force constants to given forces (8 atoms, 1,350 three-phonon q-points): 5.4 min on 16 vCPUs (AMD EPYC).", "Together these used 26 vCPU-hours."]}}